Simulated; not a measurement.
{"series": "Guests on O's site in TiO2 (I4_1/amd)", "what_changes": "the guest", "about": "These values are gathered from the members' own records, and the series may have further members that aren't given here. A pair of members is compared in the methods that have both. The methods disagree on it if two put it in opposite orders, each by more than any stated margin, and it's otherwise too close to tell if one is within that margin. Signs are counted likewise. A percentage is null where the mean size is within the margin. Agreement between methods doesn't show that they're right.", "quantities": [{"quantity": "the donor level, at which it stops being positive, in eV below the conduction-band bottom", "methods_and_checks": ["Each member is one guest atom in a supercell at one k-point, corrected for the cell's size, and usually by a larger cell in r²SCAN, which in narrow gaps has four. With VASP its structures were searched for in PBEsol and relaxed in r²SCAN, with rVV10 where that is named. The hybrids HSE06 and DD-RSH-CAM, in our DFT code, start mainly from those and from each other's, and r²SCAN's levels are set against HSE06's band edges, so the three aren't independent. Spin–orbit coupling is left out. Where an element has several sites, members may be on different ones. A value that isn't settled is left out, and the members' own records have further doubts. On 104 measured levels r²SCAN was 14% of the gap off on average, which passed our mark. It missed on 3d metals on a site and in Ge. On 105 measured levels HSE06 was 13% of the gap off on average, which passed our mark. It missed on 3d metals on a site, on interstitials and in Ge. On 98 measured levels DD-RSH-CAM was 16% of the gap off on average, which passed our mark. It missed on 3d metals on a site, on interstitials, in Ge, on single acceptors, on interstitial hydrogen and on 3d metals. The tests of the method as it's run here weren't blind: the calculation, and our rules for which values count, were refined after results on those cases had been seen, though nothing was fitted to them. In earlier blind tests against measurement, all three passed our mark on hydrogen and missed it on single donors, and r²SCAN passed it on 3d metals and missed it on single acceptors. A level in the gap is never negative, so the tally of signs says nothing here."], "members": [{"member": "H", "note": "A hydrogen-like model gives it in each method.", "r²SCAN": 0.0, "HSE06": 0.0, "DD-RSH-CAM": 0.0}, {"member": "B", "note": "A hydrogen-like model gives it in r²SCAN and HSE06. It isn't settled in DD-RSH-CAM.", "r²SCAN": 0.0, "HSE06": 0.0}, {"member": "C", "note": "It is (+4/−2) in r²SCAN. It isn't settled in HSE06 and DD-RSH-CAM.", "r²SCAN": 0.59}, {"member": "N", "note": "It is (+4/−1) in r²SCAN. It is (+5/−1) in HSE06 and DD-RSH-CAM. It was also given starting structures that our other runs suggested, which other members may have lacked.", "r²SCAN": 1.78, "HSE06": 1.53, "DD-RSH-CAM": 1.97}, {"member": "F", "note": "A hydrogen-like model gives it in each method.", "r²SCAN": 0.0, "HSE06": 0.0, "DD-RSH-CAM": 0.0}, {"member": "Si", "note": "A hydrogen-like model gives it in r²SCAN. It isn't settled in HSE06 and DD-RSH-CAM.", "r²SCAN": 0.0}, {"member": "P", "note": "It is (+5/−1) in r²SCAN. It isn't settled in HSE06 and DD-RSH-CAM.", "r²SCAN": 0.23}, {"member": "S", "note": "It is (+6/0) in r²SCAN and DD-RSH-CAM. It isn't settled in HSE06.", "r²SCAN": 1.35}, {"member": "Cl", "note": "A hydrogen-like model gives it in r²SCAN and HSE06.", "r²SCAN": 0.0, "HSE06": 0.0, "DD-RSH-CAM": 0.31}, {"member": "As", "note": "It is (+5/−1) in r²SCAN. It isn't settled in HSE06 and DD-RSH-CAM.", "r²SCAN": 0.35}, {"member": "Se", "note": "It is (+2/0) in each method.", "r²SCAN": 1.22, "HSE06": 1.02, "DD-RSH-CAM": 1.46}, {"member": "Br", "note": "A hydrogen-like model gives it in r²SCAN and HSE06. It was also given starting structures that our other runs suggested, which other members may have lacked.", "r²SCAN": 0.0, "HSE06": 0.0, "DD-RSH-CAM": 0.32}]}, {"quantity": "the acceptor level, at which it turns negative, in eV above the valence-band top", "methods_and_checks": ["Each member is one guest atom in a supercell at one k-point, corrected for the cell's size, and usually by a larger cell in r²SCAN, which in narrow gaps has four. With VASP its structures were searched for in PBEsol and relaxed in r²SCAN, with rVV10 where that is named. The hybrids HSE06 and DD-RSH-CAM, in our DFT code, start mainly from those and from each other's, and r²SCAN's levels are set against HSE06's band edges, so the three aren't independent. Spin–orbit coupling is left out. Where an element has several sites, members may be on different ones. A value that isn't settled is left out, and the members' own records have further doubts. On 104 measured levels r²SCAN was 14% of the gap off on average, which passed our mark. It missed on 3d metals on a site and in Ge. On 105 measured levels HSE06 was 13% of the gap off on average, which passed our mark. It missed on 3d metals on a site, on interstitials and in Ge. On 98 measured levels DD-RSH-CAM was 16% of the gap off on average, which passed our mark. It missed on 3d metals on a site, on interstitials, in Ge, on single acceptors, on interstitial hydrogen and on 3d metals. The tests of the method as it's run here weren't blind: the calculation, and our rules for which values count, were refined after results on those cases had been seen, though nothing was fitted to them. In earlier blind tests against measurement, all three passed our mark on hydrogen and missed it on single donors, and r²SCAN passed it on 3d metals and missed it on single acceptors. A level in the gap is never negative, so the tally of signs says nothing here."], "members": [{"member": "H", "note": "None is counted, though there may be one, in each method."}, {"member": "B", "note": "None was found in r²SCAN and HSE06. It isn't settled in DD-RSH-CAM."}, {"member": "C", "note": "It is (+4/−2) in r²SCAN. It isn't settled in HSE06 and DD-RSH-CAM.", "r²SCAN": 3.04}, {"member": "N", "note": "It is (+4/−1) in r²SCAN. It is (+5/−1) in HSE06 and DD-RSH-CAM. It was also given starting structures that our other runs suggested, which other members may have lacked.", "r²SCAN": 1.85, "HSE06": 2.14, "DD-RSH-CAM": 2.69}, {"member": "F", "note": "None is counted, though there may be one, in each method."}, {"member": "Si", "note": "None is counted, though there may be one, in r²SCAN. It isn't settled in HSE06 and DD-RSH-CAM."}, {"member": "P", "note": "It is (+5/−1) in r²SCAN. It isn't settled in HSE06 and DD-RSH-CAM.", "r²SCAN": 3.4}, {"member": "S", "note": "None is counted, though there may be one, in r²SCAN and DD-RSH-CAM. It isn't settled in HSE06."}, {"member": "Cl", "note": "None is counted, though there may be one, in each method."}, {"member": "As", "note": "It is (+5/−1) in r²SCAN. It isn't settled in HSE06 and DD-RSH-CAM.", "r²SCAN": 3.28}, {"member": "Se", "note": "None is counted, though there may be one, in each method."}, {"member": "Br", "note": "None is counted, though there may be one, in each method. It was also given starting structures that our other runs suggested, which other members may have lacked."}]}, {"quantity": "formation energy from the elements at 0 K, with the Fermi level in mid-gap, in eV", "methods_and_checks": ["The guest comes from its element at 0 K, and any atom that it replaces returns to its own, so no compound limits their chemical potentials. The Fermi level is in the middle of HSE06's gap, and each method has its own lowest charge there. The elements have r²SCAN's structures and magnetic orders in each method, but for weak moments and moves worth under 0.05 eV, and any change that r²SCAN found in a larger supercell is added in each. Unless it's noted otherwise, the r²SCAN and rev-vdW-DF2 values are VASP's, shifted by our DFT code's difference from it on single points in r²SCAN. The HSE06 value comes from the same code and supercells as its levels, with no dispersion forces. The rev-vdW-DF2 value comes from single points in VASP on r²SCAN's structures and spins, at each charge within 0.5 eV of the lowest in r²SCAN. HSE06's and rev-vdW-DF2's formation energies haven't been checked against measurements."], "members": [{"member": "H", "r²SCAN": 2.64, "HSE06": 2.33, "rev-vdW-DF2": 2.63}, {"member": "B", "note": "The shift of VASP's values is 0.43 eV downwards.", "r²SCAN": -3.33, "HSE06": -4.36, "rev-vdW-DF2": -2.99}, {"member": "C", "note": "The shift of VASP's values is 0.65 eV downwards.", "r²SCAN": -0.01, "HSE06": -1.33, "rev-vdW-DF2": 0.11}, {"member": "N", "note": "The shift of VASP's values is 0.46 eV downwards. It was also given starting structures that our other runs suggested, which other members may have lacked.", "r²SCAN": 4.27, "HSE06": 3.27, "rev-vdW-DF2": 4.1}, {"member": "F", "r²SCAN": -2.07, "HSE06": -2.21, "rev-vdW-DF2": -1.85}, {"member": "Si", "note": "The shift of VASP's values is 0.53 eV downwards.", "r²SCAN": -5.23, "HSE06": -6.37, "rev-vdW-DF2": -4.65}, {"member": "P", "note": "The shift of VASP's values is 0.54 eV downwards.", "r²SCAN": -3.61, "HSE06": -4.97, "rev-vdW-DF2": -3.01}, {"member": "Cl", "r²SCAN": 2.08, "HSE06": 1.95, "rev-vdW-DF2": 2.0}, {"member": "As", "note": "The charge in mid-gap is +7 in r²SCAN, +5 in rev-vdW-DF2. The shift of VASP's values is 0.64 eV downwards.", "r²SCAN": -0.06, "rev-vdW-DF2": 0.35}, {"member": "Br", "note": "It was also given starting structures that our other runs suggested, which other members may have lacked.", "r²SCAN": 3.79, "HSE06": 3.52, "rev-vdW-DF2": 3.74}], "agreement": {"margin": 0.1, "all methods": {"on_each_member's_sign": {"agree": 8, "disagree": 1, "too_close_to_tell": 1}, "on_each_pair's_order": {"agree": 42, "disagree": 1, "too_close_to_tell": 2}}, "rev-vdW-DF2 against r²SCAN": {"on_each_member's_sign": {"agree": 8, "disagree": 0, "too_close_to_tell": 2}, "on_each_pair's_order": {"agree": 43, "disagree": 0, "too_close_to_tell": 2}, "mean_difference": 0.196, "mean_absolute_difference_as_percent_of_the_mean_size": 9.5, "mean_absolute_difference_in_changes_between_members_as_percent_of_their_mean_size": 8.3}, "HSE06 against r²SCAN": {"on_each_member's_sign": {"agree": 8, "disagree": 0, "too_close_to_tell": 1}, "on_each_pair's_order": {"agree": 35, "disagree": 1}, "mean_difference": -0.744, "mean_absolute_difference_as_percent_of_the_mean_size": 24.8, "mean_absolute_difference_in_changes_between_members_as_percent_of_their_mean_size": 14.3}}}, {"quantity": "its charge with the Fermi level in mid-gap", "methods_and_checks": ["Each member is one guest atom in a supercell at one k-point, corrected for the cell's size, and usually by a larger cell in r²SCAN, which in narrow gaps has four. With VASP its structures were searched for in PBEsol and relaxed in r²SCAN, with rVV10 where that is named. The hybrids HSE06 and DD-RSH-CAM, in our DFT code, start mainly from those and from each other's, and r²SCAN's levels are set against HSE06's band edges, so the three aren't independent. Spin–orbit coupling is left out. Where an element has several sites, members may be on different ones. A value that isn't settled is left out, and the members' own records have further doubts. On 104 measured levels r²SCAN was 14% of the gap off on average, which passed our mark. It missed on 3d metals on a site and in Ge. On 105 measured levels HSE06 was 13% of the gap off on average, which passed our mark. It missed on 3d metals on a site, on interstitials and in Ge. On 98 measured levels DD-RSH-CAM was 16% of the gap off on average, which passed our mark. It missed on 3d metals on a site, on interstitials, in Ge, on single acceptors, on interstitial hydrogen and on 3d metals. The tests of the method as it's run here weren't blind: the calculation, and our rules for which values count, were refined after results on those cases had been seen, though nothing was fitted to them. In earlier blind tests against measurement, all three passed our mark on hydrogen and missed it on single donors, and r²SCAN passed it on 3d metals and missed it on single acceptors. In the tallies, a charge of 0 or two equal charges count as too close to tell."], "members": [{"member": "H", "r²SCAN": 1.0, "HSE06": 1.0, "DD-RSH-CAM": 1.0}, {"member": "B", "r²SCAN": 5.0, "HSE06": 5.0, "DD-RSH-CAM": 5.0}, {"member": "C", "r²SCAN": 6.0, "HSE06": 6.0, "DD-RSH-CAM": 6.0}, {"member": "N", "note": "It was also given starting structures that our other runs suggested, which other members may have lacked.", "r²SCAN": 5.0, "HSE06": 5.0, "DD-RSH-CAM": 5.0}, {"member": "F", "r²SCAN": 1.0, "HSE06": 1.0, "DD-RSH-CAM": 1.0}, {"member": "Si", "r²SCAN": 6.0, "HSE06": 6.0, "DD-RSH-CAM": 6.0}, {"member": "P", "r²SCAN": 7.0, "HSE06": 7.0, "DD-RSH-CAM": 7.0}, {"member": "Cl", "r²SCAN": 1.0, "HSE06": 1.0, "DD-RSH-CAM": 1.0}, {"member": "As", "r²SCAN": 7.0, "DD-RSH-CAM": 7.0}, {"member": "Br", "note": "It was also given starting structures that our other runs suggested, which other members may have lacked.", "r²SCAN": 1.0, "HSE06": 1.0, "DD-RSH-CAM": 1.0}], "agreement": {"all methods": {"on_each_member's_sign": {"agree": 10, "disagree": 0}, "on_each_pair's_order": {"agree": 36, "disagree": 0, "too_close_to_tell": 9}}, "DD-RSH-CAM against r²SCAN": {"on_each_member's_sign": {"agree": 10, "disagree": 0}, "on_each_pair's_order": {"agree": 36, "disagree": 0, "too_close_to_tell": 9}, "mean_difference": 0.0, "mean_absolute_difference_as_percent_of_the_mean_size": 0.0, "mean_absolute_difference_in_changes_between_members_as_percent_of_their_mean_size": 0.0}, "HSE06 against r²SCAN": {"on_each_member's_sign": {"agree": 9, "disagree": 0}, "on_each_pair's_order": {"agree": 28, "disagree": 0, "too_close_to_tell": 8}, "mean_difference": 0.0, "mean_absolute_difference_as_percent_of_the_mean_size": 0.0, "mean_absolute_difference_in_changes_between_members_as_percent_of_their_mean_size": 0.0}}}, {"quantity": "the distance from the guest to its nearest atom at that charge, in Å", "methods_and_checks": ["It is VASP's, in the first supercell, after a search in PBEsol, and wasn't checked against measurement. Each functional relaxes from the last one's structure, and stops once it's predicted to gain under 8 meV more (16 in r²SCAN, after its first step), so distances may be a few hundredths of an Å off its own minimum, or still the last one's."], "members": [{"member": "H", "r²SCAN": 2.03}, {"member": "B"}, {"member": "C"}, {"member": "N", "note": "It was also given starting structures that our other runs suggested, which other members may have lacked.", "r²SCAN": 1.27}, {"member": "F", "r²SCAN": 2.06}, {"member": "Si"}, {"member": "P"}, {"member": "Cl", "r²SCAN": 2.32}, {"member": "As"}, {"member": "Br", "note": "It was also given starting structures that our other runs suggested, which other members may have lacked.", "r²SCAN": 2.39}]}]}